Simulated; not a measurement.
{"formula": "TiNiIrPt", "space_group": "Pmmm", "property": "Mössbauer parameters", "of": {"nucleus": "193Ir"}, "method": {"name": "r²SCAN", "program": "dft", "known_error": "These runs use the DFT code's usual PAW data, as the ground state did."}, "notes": ["The hyperfine field rests on the calculated magnetic order, leaves out its orbital and dipolar parts, which can be as large, and isn't given as a value. It has hardly been tested at this nucleus, and may be several times off.", "Spin–orbit coupling is left out, which can move the gradients at and beside Ir and Pt. In our tests it moved some heavy elements' by next to nothing, and Bi's in Bi₂Se₃ by over half.", "The gradients are those of the magnetic state, whose order, uneven filling of the orbitals or slight distortion can give a site a gradient or an asymmetry that the structure's symmetry forbids.", "Where the asymmetry is near 1, the signs and Vzz's axis say little.", "The remaining notes are on the crystal's structure and ground state.", "r²SCAN can give a metal moments that are too large, or that the real one lacks, and can choose the wrong order."], "values": {"sites": {"Ir": {"isomer_shift_mm_per_s": 0.68, "quadrupole_splitting_mm_per_s": 2.11, "Vzz_1e21_V_per_m2": 12.1, "asymmetry": 0.91, "Vzz_axis": "along a", "contact_hyperfine_field_T": null}}}, "structure": {"cell": {"a": 3.657, "b": 3.805, "c": 3.929}, "sites": [["Ti", "1a", 0, 0, 0], ["Ni", "1g", 0, 0.5, 0.5], ["Ir", "1f", 0.5, 0.5, 0], ["Pt", "1d", 0.5, 0, 0.5]], "relaxed_in": "r²SCAN", "starting_structure": "a calculated one from the Alexandria database"}, "ground_state": {"method": "r²SCAN", "program": "dft", "energy_above_hull_meV_per_atom": 2, "magnetic_order": "ferromagnetic"}, "notes_on_the_results": {"notes": ["The parameters are for atoms at rest. Velocities are for the γ ray of 73 keV. The splitting has the sign of eQVzz, for the ground level's tabulated quadrupole moment Q of +751 mb (Stone, IAEA, INDC(NDS)-0833, 2021).", "At Ir the calculation gives a contact hyperfine field of −15.4 T, counted as positive along the crystal's net spin moment.", "By Löwdin's projections in the DFT code, Ir's d orbitals hold 8.07 electrons, and dxy + dx²−y² − (dxz + dyz)/2 − dz² is −0.07, with z along the axis of Vzz. These counts move charge from anions to cations, so they compare only between sites with like neighbours, and to about 0.03 electron. A positive imbalance makes Vzz more positive, but uneven p orbitals, which aren't counted, often outweigh it.", "The isomer shift is against Ir metal, from the density at the nucleus by a straight line that is fitted to the measured shifts of 7 sites. So few sites make the known error itself unsure, and five of them are complex ions, which we calculated in salts of our own choice."]}, "run_times": {"this_property": ["r²SCAN single point with electric field gradients (4 atoms, 17,640 k-points, spin-polarised): 2.9 min on 16 vCPUs (Intel Xeon).", "r²SCAN single point with electric field gradients on a coarser k-mesh as a check (4 atoms, 7,200 k-points, spin-polarised): 38 s on 16 vCPUs (Intel Xeon).", "r²SCAN single point (4 atoms, 4,056 k-points, spin-polarised): 42 s on 16 vCPUs (AMD EPYC).", "Together these used 68 vCPU-minutes."]}}